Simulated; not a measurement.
{"formula": "SrLa2O4", "space_group": "Cmcm", "property": "Seebeck coefficient against doping and temperature", "of": {"carriers": "holes"}, "method": {"name": "Boltzmann equation at a constant relaxation time, on r²SCAN's bands with spin–orbit coupling", "program": "The DFT code and BoltzTraP2 26.3.1", "known_error": "In our only tests with gaps over 1 eV in r²SCAN, on three oxides and TiCoSb, whose gaps reach 2.2 eV, it fell short of all 14 measured coefficients, typically by a third. Our checks add no k-points between the lines that a note describes, so a value can occasionally be off by several times what they show, above all where many bands cross near an edge, as in a supercell."}, "notes": ["Each mass is that of one parabolic band with as many holes and the same conductivity or Seebeck coefficient.", "While one sign of carrier conducts, the coefficient depends on how the relaxation time changes with energy, and not on its length. The second set of values has scattering in proportion to the density of states, which in doped crystals missed measurements by more, nearly always falling short, and sometimes had the wrong sign.", "Doping only moves the Fermi level in the static crystal's bands, which is crude at 10²¹ per cm³. Phonon drag and polarons are left out, and whether the crystal can be so doped or so heated isn't calculated.", "The remaining notes are on the crystal's structure and ground state.", "The gap in r²SCAN is typically 20 to 30% too narrow, by our tests."], "caution": "Some of these results are doubtful; see the notes after them.", "structure": {"cell": {"a": 3.558, "b": 11.897, "c": 11.508}, "sites": [["Sr", "4c", 0, 0.113, 0.25], ["La", "8f", 0, 0.3682, 0.075], ["O", "4a", 0, 0, 0], ["O", "4c", 0, 0.4705, 0.25], ["O", "8f", 0, 0.2667, 0.6112]], "relaxed_in": "r²SCAN", "starting_structure": "a calculated one from the Materials Project"}, "values": {"net_doping_per_cm3": [1e+18, 1e+19, 1e+20, 1e+21], "seebeck_coefficient_microvolt_per_K": {"300 K": [740, 542, 344, 151], "600 K": [794, 595, 396, 197], "900 K": [820, 622, 423, 224]}, "seebeck_coefficient_with_scattering_by_density_of_states_microvolt_per_K": {"300 K": [707, 509, 314, 140], "600 K": [779, 580, 382, 185], "900 K": [804, 606, 407, 207]}, "seebeck_coefficient_by_axis_microvolt_per_K": {"a": {"300 K": [729, 530, 333, 141], "600 K": [821, 622, 425, 235], "900 K": [882, 684, 486, 292]}, "b": {"300 K": [778, 579, 382, 184], "600 K": [815, 616, 417, 213], "900 K": [833, 634, 435, 233]}, "c": {"300 K": [739, 540, 343, 149], "600 K": [791, 592, 394, 194], "900 K": [816, 617, 418, 218]}}, "conductivity_over_relaxation_time_1e18_per_ohm_m_s": {"300 K": [0.012, 0.12, 1.2, 12], "600 K": [0.011, 0.11, 1.1, 11], "900 K": [0.0095, 0.095, 0.94, 9.1]}, "conductivity_over_relaxation_time_by_axis_1e18_per_ohm_m_s": {"a": {"300 K": [0.0016, 0.016, 0.16, 1.5], "600 K": [0.0015, 0.015, 0.15, 1.5], "900 K": [0.0016, 0.016, 0.16, 1.6]}, "b": {"300 K": [0.0017, 0.017, 0.17, 2.0], "600 K": [0.002, 0.02, 0.2, 2.1], "900 K": [0.0018, 0.018, 0.18, 1.8]}, "c": {"300 K": [0.033, 0.33, 3.3, 33], "600 K": [0.03, 0.3, 3.0, 29], "900 K": [0.025, 0.25, 2.5, 24]}}, "fermi_level_below_the_valence_band_top_eV": {"300 K": [-0.16, -0.1, -0.04, 0.04], "600 K": [-0.37, -0.25, -0.13, 0.01], "900 K": [-0.59, -0.41, -0.23, -0.04]}, "conductivity_mass_in_electron_masses": {"300 K": [2.3, 2.3, 2.3, 2.3], "600 K": [2.5, 2.5, 2.5, 2.6], "900 K": [3.0, 3.0, 3.0, 3.1]}, "seebeck_mass_in_electron_masses": {"300 K": [6.8, 6.8, 6.7, 6.1], "600 K": [5.1, 5.1, 5.1, 4.7], "900 K": [4.2, 4.2, 4.2, 3.9]}, "highest_power_factor_over_relaxation_time_1e10_W_per_m_K2_s": {"300 K": 28, "600 K": 41, "900 K": 45}, "doping_at_that_power_factor_per_cm3": {"300 K": 8e+20, "600 K": 1e+21, "900 K": 1e+21}, "seebeck_coefficient_at_that_power_factor_microvolt_per_K": {"300 K": 167, "600 K": 197, "900 K": 224}, "gap_of_these_bands_eV": 3.11}, "ground_state": {"method": "r²SCAN", "program": "dft", "energy_above_hull_meV_per_atom": 78, "magnetic_order": "none"}, "notes_on_the_results": {"notes": ["The bands have a gap of 3.11 eV, against a gap of 3.11 eV without spin–orbit coupling. r²SCAN puts empty f bands too low and filled ones too high, so these results would be unreliable if the narrow f bands of La lay near a band edge, which this calculation doesn't tell.", "Within 0.3 eV of their top, the valence bands have maxima at Γ (one valley), at the zone-boundary point k = (0.5, 0.5, 0) (2 valleys, 0.04 eV lower), at a point near k = (0.39, 1, 0) (2 valleys, 0.17 eV lower) and at the zone-boundary point k = (0.5, 0.5, 0) (one valley, 0.26 eV lower). Here k is in the reciprocal axes of the conventional cell. Valleys with a barrier of under 15 meV between them count as one. Where two bands cross, the interpolation can make the crossing look like a valley.", "The sums count the calculated bands' states within 1.2 eV of the band edges, with BoltzTraP2's limit on the Fermi function's argument (fd._FD_XMAX) set to 60. For the second set, our script finds the mean squared velocity at each energy in bins of 0.005 meV, on up to eight randomly shifted k-meshes.", "BoltzTraP2 interpolated the bands from 972 k-points that symmetry leaves distinct, and misses further points near the edges by about 1 meV. The crystal's lattice planes lie up to 11.5 Å apart, so each k-point near a band edge was put on a line of 16 across the zone, at right angles to those planes. As a check, the sums were repeated with lines of half as many, and with a Fourier series that is smoother from one line to the next, each time with other random shifts. That changes the given tables of Seebeck coefficients and conductivities by 4% or less, with a coefficient's size taken as at least 86 μV/K and at most 500.", "The values without an axis are for grains of all orientations side by side. It can conduct under 5% as well along a as it does at best, so the coefficient there is of little use.", "The highest power factor is sought among the dopings of 10¹⁷ to 10²¹ per cm³ that give the coefficient the carriers' own sign, and leave the Fermi level within 0.5 eV of the gap. At 600 and 900 K it is still rising at one of those limits.", "The remaining notes are on the crystal's structure and ground state.", "Another structure of this formula, one from the Materials Project in space group Pnma, lies 35 meV per atom below the crystal."]}, "run_times": {"this_property": ["r²SCAN+SOC single point with band energies, 3 runs (14 atoms, 48 k-points): from 15 s (bands at 4 k-points) to 94 s (bands at 208 k-points) on 16 vCPUs (Intel Xeon), summing to 2.7 min.", "r²SCAN+SOC single point with band energies, 4 runs (14 atoms, 48 k-points, bands at 188 k-points): 75 s to 5.4 min each on 16 vCPUs (Intel Xeon), summing to 10 min.", "BoltzTraP2, band interpolation and Boltzmann transport, 3 runs (14 atoms, 15 bands): from 51 s (538 irreducible k-points) to 61 s (972 irreducible k-points) on 4 vCPUs (AMD EPYC), summing to 2.7 min.", "BoltzTraP2, band interpolation and search for valleys (14 atoms, 15 bands, 226 irreducible k-points): 2 s on 4 vCPUs (AMD EPYC).", "Together these used 3.7 vCPU-hours."]}}